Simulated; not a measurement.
{"title": "On ScF₃(100) at its sixfold site, one Sc atom takes 1 Br in exchange for the surface's halide", "sort": "ligand exchange", "process": "A model of a step in thermal atomic layer etching. Materials and reagents are varied systematically, so this pair needn't be a known or workable etch.", "surface": "ScF₃(100) at its sixfold site. The reacting atom is one of the top Sc atoms, chosen for its bonds to F. It starts with 6 F as neighbours, of which 1 F is terminal.", "notation": "Each energy is that of its equation's right side less the left, so it's negative where energy is released. What isn't in square brackets is a gas.", "series": [{"series": "On fluorides and fluorinated surfaces, a metal atom takes 1 Br in exchange for the surface's halide", "what_changes": "the surface", "here": "ScF₃(100) at its sixfold site"}, {"series": "On ScF₃(100) at its sixfold site, one Sc atom takes 1 of an anionic ligand in exchange for the surface's halide", "what_changes": "the ligand", "here": "Br"}, {"series": "On ScF₃(100) at its sixfold site, one Sc atom takes one Br after another", "what_changes": "their number", "here": 1}], "method": {"slab": "The slab was cut from the crystal, at r²SCAN+rVV10's lattice, as a stoichiometric and nonpolar one whose ending the learned potential PET-MAD chose. Both its sides were relaxed in r²SCAN+rVV10 before its lowest atoms were held. For this record DFT relaxed all but the 35 held atoms of the slab's 120 (Sc₃₀F₉₀), in a periodic cell of 12.72 by 12.72 Å at 90° (1.62 nm²) that is 32.5 Å high.", "dft": "Plane-wave PAW DFT in our DFT code, with a cutoff of 570 eV (around which the plane waves fade out), the Γ point alone, Gaussian smearing of 0.02 eV and a dipole correction. Each gas is one molecule in a box, at the same cutoff. Structures were converged on r²SCAN+rVV10's own forces, to 0.03 eV/Å unless a doubt says otherwise, by our optimiser, in which a learned potential only chooses the next point. Each energy is then a single point with a search for lower electronic states, magnetic ones included. The values in HSE06-D3(BJ), rev-vdW-DF2, RPBE and ωB97M-V are such single points on r²SCAN+rVV10's structures, and not those methods' own minima or saddles. RPBE has no dispersion term, so can put a state that dispersion binds, as it does a large adsorbed molecule, far too high.", "search": "Each changed surface was searched with the potential PET-MAD-S 1.6, learned from r²SCAN without spin, with D3(BJ) added, in 144 to 672 relaxations from random starts, short hot dynamics, ligands placed anew and hops of anions. Only forms in which every ligand is whole and bonded to the reacting atom, and no other metal atom has moved by over 1.6 Å, were counted. Those counts include a deeper search, from new starts and with more moves of anions, for the surface without its Sc atom and 3 F. The vacancy was also searched without the limit on moves, which gained 0.1 eV at most. Molecules' shapes and spins were searched with the learned potential OrbMol-v2. DFT relaxed the lowest one or few of each, and its own lowest is given. A lower form may exist.", "crystal": "The bulk crystal is ScF₃ in the space group Pm-3m, relaxed in r²SCAN+rVV10, with a 5×5×5 mesh of k-points."}, "known_errors": ["This sort missed our check against the temperatures at which chlorosilanes and TiCl₄ begin to etch fluoride powders, which tests only an order. Over 17 cases, the energy of an atom's whole removal from one flat face in r²SCAN+rVV10 put 28 of 38 like pairs (74%) in the measured order, where the mark was 75% and chance gives 50%. Those cases rest on seven slabs, and no other ligand or sort of surface was tested.", "A search with twice the effort and another seed led DFT to a form of one of the changed surfaces over 0.1 eV lower in 11 of 46 repeated cases (by up to 1.33 eV). Those repeats were made without any deeper search. On halides, slabs with 1.5 to 2.1 times the atoms changed 12 cases' energies by 0.076 eV on average (2.1% of their mean size), and by at most 0.22. VASP, on the same structures and where it found the same total moments, changed 26 cases' energies by 0.035 eV on average (1.3% of their mean size), and by at most 0.18. A finer k-mesh changed 24 cases' energies by 0.007 eV on average (0.2% of their mean size), and by at most 0.08.", "With two or more ligands on the atom, one search alone can miss a far lower form. ", "Molecules and crystals passed our check of the changes between like cases, against measured or tabulated enthalpies, which include the vibrations that these energies lack. r²SCAN+rVV10's mean errors, with their shares of the enthalpies' mean size, were 0.17 eV (5%) for 19 sublimations of halides, 0.10 eV (9%) for 13 gaseous dimers and adducts, 0.31 eV (33%) for 9 gas reactions that each exchange two to four F for Cl (half of it from InF₃ alone) and 0.33 eV (35%) for 4 reactions that form gaseous acetylacetonates. In the first two groups its values mostly lie above the enthalpies. On r²SCAN+rVV10's structures the four shares were 4, 8, 50 and 52% in HSE06-D3(BJ); 11, 10, 39 and 46% in rev-vdW-DF2; 43, 42, 41 and 53% in RPBE; 4, 5, 35 and 24% in ωB97M-V.", "Energies are electronic ones, extrapolated to no smearing, with no zero-point, thermal or entropy terms and no spin–orbit coupling. They hold for this slab and coverage, and the slab's size wasn't varied for this case.", "These are differences between minima. No barrier was calculated, nor any decomposition of the ligands, and each gas is the one written molecule, though some would condense or form larger ones."], "doubts": ["Some of these results are doubtful; see the notes after them."], "values": [{"quantity": "energy to take up the last ligand from its acid", "definition": "[the starting surface] + HBr → [the surface with 1 Br on its Sc atom and 1 F fewer] + HF", "eV": {"r²SCAN+rVV10": -0.04, "HSE06-D3(BJ)": -0.08, "rev-vdW-DF2": 0.08, "RPBE": 0.28, "ωB97M-V": -0.09}, "agreement": "The 4 methods with dispersion disagree on the sign, and span 0.17 eV. RPBE, without dispersion, has the opposite sign to r²SCAN+rVV10."}, {"quantity": "energy for the atom to leave with its ligands", "definition": "[the surface with 1 Br on its Sc atom and 1 F fewer] → [the surface without its Sc atom and 3 F] + ScF₂Br", "eV": {"r²SCAN+rVV10": 4.67, "HSE06-D3(BJ)": 5.15, "rev-vdW-DF2": 4.4, "RPBE": 4.02, "ωB97M-V": 4.75}, "agreement": "The 4 methods with dispersion agree on the sign, and span 0.75 eV, or 16% of r²SCAN+rVV10's value. RPBE, without dispersion, has the same sign as r²SCAN+rVV10."}, {"quantity": "energy for the atom to leave as its plain halide", "definition": "[the starting surface] → [the surface without its Sc atom and 3 F] + ScF₃", "eV": {"r²SCAN+rVV10": 4.58, "HSE06-D3(BJ)": 5.08, "rev-vdW-DF2": 4.35, "RPBE": 4.2, "ωB97M-V": 4.59}, "agreement": "The 4 methods with dispersion agree on the sign, and span 0.73 eV, or 16% of r²SCAN+rVV10's value. RPBE, without dispersion, has the same sign as r²SCAN+rVV10."}, {"quantity": "energy of the whole removal from this site", "definition": "[the starting surface] + HBr → [the surface without its Sc atom and 3 F] + ScF₂Br + HF", "eV": {"r²SCAN+rVV10": 4.63, "HSE06-D3(BJ)": 5.08, "rev-vdW-DF2": 4.48, "RPBE": 4.3, "ωB97M-V": 4.66}, "agreement": "The 4 methods with dispersion agree on the sign, and span 0.60 eV, or 13% of r²SCAN+rVV10's value. RPBE, without dispersion, has the same sign as r²SCAN+rVV10."}, {"quantity": "energy of the whole removal from the bulk crystal", "definition": "[one Sc atom's share of the bulk crystal] + HBr → ScF₂Br + HF", "eV": {"r²SCAN+rVV10": 3.82, "HSE06-D3(BJ)": 3.7, "rev-vdW-DF2": 3.4, "RPBE": 2.59, "ωB97M-V": 3.86}, "agreement": "The 4 methods with dispersion agree on the sign, and span 0.46 eV, or 12% of r²SCAN+rVV10's value. RPBE, without dispersion, has the same sign as r²SCAN+rVV10."}, {"quantity": "energy to take up the last ligand from another reagent", "definition": "[the starting surface] + SiBr₄ → [the surface with 1 Br on its Sc atom and 1 F fewer] + SiFBr₃", "eV": {"r²SCAN+rVV10": -0.59, "HSE06-D3(BJ)": -0.48, "rev-vdW-DF2": -0.4, "RPBE": -0.17, "ωB97M-V": -0.62}, "agreement": "The 4 methods with dispersion agree on the sign, and span 0.22 eV, or 37% of r²SCAN+rVV10's value. RPBE, without dispersion, has the same sign as r²SCAN+rVV10."}, {"quantity": "energy of the whole removal from this site by that reagent", "definition": "[the starting surface] + SiBr₄ → [the surface without its Sc atom and 3 F] + ScF₂Br + SiFBr₃", "eV": {"r²SCAN+rVV10": 4.08, "HSE06-D3(BJ)": 4.67, "rev-vdW-DF2": 4.0, "RPBE": 3.85, "ωB97M-V": 4.13}, "agreement": "The 4 methods with dispersion agree on the sign, and span 0.67 eV, or 16% of r²SCAN+rVV10's value. RPBE, without dispersion, has the same sign as r²SCAN+rVV10."}], "states": {"about": "All of these are r²SCAN+rVV10's, unless a key names another method. An atom's number is its place in the cell, and a bonded neighbour is any atom within about 1.3 times the sum of the covalent radii. A slab's gap and edges are those of the whole thin slab at its k-points, surface states and underside included, so they aren't the material's own. Where a molecule has no bound empty level, its LUMO is a state of its box. The dipole is the whole cell's, and is positive where its positive end is on top. Numbers differ from state to state. Positions are those of the reacting atom, its ligands and their bonded neighbours, or of the atoms around a vacancy, with the vacuum along +z.", "each": [{"state": "the starting surface", "formula": "Sc₃₀F₉₀", "bonded_neighbours_Å": {"Sc30": "F115 1.83, F93 2.07, F106 2.07, F110 2.07, F92 2.07, F90 2.15"}, "bonds_that_tie_it_to_the_surface_Å": {"Sc30": [2.07, 2.07, 2.07, 2.07, 2.15]}, "bader_charges_e": {"Sc30": 2.25}, "gap_eV": {"r²SCAN+rVV10": 5.96, "HSE06-D3(BJ)": 7.66}, "band_edges_from_the_vacuum_eV": {"r²SCAN+rVV10": {"highest_filled": -10.08, "lowest_empty": -4.12}, "HSE06-D3(BJ)": {"highest_filled": -11.18, "lowest_empty": -3.52}}, "dipole_e_Å": 0.01, "positions_Å": "Sc30 0.02 -0.01 16.37; F90 0.09 -0.13 14.22; F92 -1.93 0.63 16.08; F93 -0.62 -1.97 16.28; F106 1.97 -0.67 16.30; F110 0.68 1.93 16.11; F115 -0.08 0.12 18.19"}, {"state": "the surface with 1 Br on its Sc atom and 1 F fewer", "formula": "Sc₃₀BrF₈₉", "other_starts_relaxed_by_dft_lie_higher_by_eV": [0.06, 0.16, 0.22], "bonded_neighbours_Å": {"Sc30": "F109 2.02, F90 2.03, F105 2.03, F92 2.03, F114 2.10, Br120 2.67"}, "bonds_that_tie_it_to_the_surface_Å": {"Sc30": [2.02, 2.03, 2.03, 2.03, 2.1]}, "ligands'_bonds_to_metal_atoms_Å": ["Br: Br120–Sc29 2.82, Br120–Sc30 2.67"], "rise_from_its_starting_place_Å": -0.29, "bader_charges_e": {"Sc30": 2.23, "Br120": -0.67}, "gap_eV": {"r²SCAN+rVV10": 4.33, "HSE06-D3(BJ)": 5.55}, "band_edges_from_the_vacuum_eV": {"r²SCAN+rVV10": {"highest_filled": -8.26, "lowest_empty": -3.93}, "HSE06-D3(BJ)": {"highest_filled": -8.85, "lowest_empty": -3.3}}, "dipole_e_Å": 0.18, "positions_Å": "Sc29 1.20 3.63 15.92; Sc30 0.06 0.13 16.09; F90 -0.05 -0.48 14.16; F92 -1.91 0.65 16.14; F105 1.91 -0.67 16.24; F109 0.59 1.81 15.10; F114 -0.61 -1.83 16.44; Br120 0.63 1.86 18.04"}, {"state": "HBr", "formula": "HBr", "bonded_neighbours_Å": {"H1": "Br2 1.42"}, "bader_charges_e": {"H1": 0.13, "Br2": -0.13}}, {"state": "HF", "formula": "HF", "bonded_neighbours_Å": {"H1": "F2 0.92"}, "bader_charges_e": {"H1": 0.72, "F2": -0.72}}, {"state": "the surface without its Sc atom and 3 F", "formula": "Sc₂₉F₈₇", "other_starts_relaxed_by_dft_lie_higher_by_eV": [0.13, 0.51, 0.78], "bonded_neighbours_Å": {"F88": "Sc20 1.85", "F90": "Sc23 2.02, Sc24 2.17", "F111": "Sc27 1.95, Sc17 2.05", "Sc27": "F111 1.95, F102 2.03, F103 2.04, F97 2.08, F108 2.09, F96 2.12", "Sc21": "F63 1.96, F104 2.03, F92 2.07, F105 2.10, F107 2.10, F91 2.10", "Sc28": "F110 1.83, F106 2.11, F83 2.11, F103 2.11, F99 2.13, F104 2.16", "Sc24": "F72 1.96, F108 2.04, F98 2.06, F91 2.09, F97 2.09, F90 2.17", "Sc17": "F51 1.96, F81 2.00, F82 2.02, F80 2.03, F73 2.05, F111 2.05"}, "gap_eV": {"r²SCAN+rVV10": 5.52, "HSE06-D3(BJ)": 7.12}, "dipole_e_Å": 1.14, "positions_Å": "Sc17 3.83 -1.26 11.92; Sc21 11.31 -4.97 15.66; Sc24 7.96 -2.74 15.91; Sc27 4.99 -1.30 15.62; Sc28 2.59 -4.58 16.35; F88 0.06 -0.02 14.17; F90 8.70 -0.74 16.27; F111 3.99 -1.08 13.96"}, {"state": "ScF₂Br", "formula": "ScBrF₂", "bonded_neighbours_Å": {"Sc1": "F3 1.83, F2 1.83, Br4 2.46"}, "bader_charges_e": {"Sc1": 2.08, "F2": -0.7, "F3": -0.7, "Br4": -0.68}, "homo_lumo_gap_eV": {"r²SCAN+rVV10": 4.15, "HSE06-D3(BJ)": 4.98}, "positions_Å": "Sc1 7.88 7.49 8.22; F2 7.98 6.64 6.60; F3 6.63 6.88 9.40; Br4 9.37 9.36 8.79"}, {"state": "ScF₃", "formula": "ScF₃", "bonded_neighbours_Å": {"Sc1": "F3 1.84, F4 1.84, F2 1.84"}, "bader_charges_e": {"Sc1": 2.16, "F4": -0.72}}, {"state": "SiBr₄", "formula": "SiBr₄", "bonded_neighbours_Å": {"Si1": "Br4 2.19, Br3 2.19, Br5 2.19, Br2 2.19"}, "bader_charges_e": {"Si1": 2.72, "Br5": -0.68}}, {"state": "SiFBr₃", "formula": "SiBr₃F", "bonded_neighbours_Å": {"Si1": "F2 1.58, Br3 2.18, Br4 2.18, Br5 2.18"}, "bader_charges_e": {"Si1": 2.94, "F2": -0.86, "Br5": -0.69}}]}, "notes_on_the_results": {"doubts": ["In the surface without its Sc atom and 3 F, 3 atoms that lay over 6 Å from the site have moved by over 0.9 Å, so its energy includes a wider rearrangement, and may depend on the cell.", "Against the bulk crystal the vacancy costs 0.81 eV in r²SCAN+rVV10 but 1.38 in HSE06-D3(BJ), so its form may be peculiar to the former."]}, "run_times": ["r²SCAN+rVV10 relaxation in our DFT code, with the learned potential PET-MAD choosing the steps, 15 runs (116 to 120 atoms): 50 to 277 s each on 16 vCPUs (AMD EPYC, Intel Xeon).", "r²SCAN+rVV10 single point in our DFT code, with a search for lower electronic states, 15 runs (116 to 120 atoms): 88 to 270 s each on 16 vCPUs (AMD EPYC, Intel Xeon, Intel Xeon 6975P-C, Intel Xeon Platinum 8488C).", "search for low forms with the learned potential PET-MAD and D3(BJ), 5 runs (116 to 120 atoms): 1,078 to 8,216 s each on 16 vCPUs (AMD EPYC, Intel Xeon).", "search for low forms with the learned potential PET-MAD and D3(BJ) (120 atoms): 2,358 s on 32 vCPUs (AMD EPYC).", "rev-vdW-DF2 single point in our DFT code, with a search for lower electronic states, 4 runs (116 to 120 atoms): 53 to 101 s each on 16 vCPUs (AMD EPYC, Intel Xeon 6975P-C).", "RPBE single point in our DFT code, with a search for lower electronic states, 4 runs (116 to 120 atoms): 38 to 118 s each on 16 vCPUs (AMD EPYC, Intel Xeon).", "HSE06-D3(BJ) single point in our DFT code, with a search for lower electronic states, 2 runs (120 atoms): 19 to 24 s each on one H100.", "ωB97M-V single point in our DFT code, with a search for lower electronic states, 2 runs (116 to 120 atoms): 48 to 54 s each on one H200.", "ωB97M-V single point in our DFT code, with a search for lower electronic states (120 atoms): 62 s on one H100.", "search for a molecule's low forms with the learned potential OrbMol-v2, 6 runs (2 to 5 atoms): 9 to 16 s each on 8 vCPUs (AMD EPYC, Intel Xeon).", "r²SCAN+rVV10 relaxation of a molecule in our DFT code, with the learned potential OrbMol-v2 choosing the steps, 6 runs (2 to 5 atoms): 12 to 36 s each on 16 vCPUs (AMD EPYC, Intel Xeon).", "r²SCAN+rVV10 single point of a molecule in our DFT code, with a search for lower electronic states, 6 runs (2 to 5 atoms): 32 to 99 s each on 8 vCPUs (AMD EPYC, Intel Xeon).", "rev-vdW-DF2 single point of a molecule in our DFT code, with a search for lower electronic states, 6 runs (2 to 5 atoms): 18 to 38 s each on 8 vCPUs (AMD EPYC, Intel Xeon).", "RPBE single point of a molecule in our DFT code, with a search for lower electronic states, 6 runs (2 to 5 atoms): 9 to 18 s each on 8 vCPUs (AMD EPYC, Intel Xeon).", "HSE06-D3(BJ) single point of a molecule in our DFT code, with a search for lower electronic states, 3 runs (2 to 4 atoms): 19 to 24 s each on 8 vCPUs (AMD EPYC).", "ωB97M-V single point of a molecule in our DFT code, with a search for lower electronic states, 3 runs (2 to 4 atoms): 59 to 66 s each on 8 vCPUs (AMD EPYC).", "HSE06-D3(BJ) single point in our DFT code, with a search for lower electronic states (116 atoms): 19 s on one H200.", "HSE06-D3(BJ) single point of a molecule in our DFT code, with a search for lower electronic states (4 atoms): 21 s on 16 vCPUs (AMD EPYC).", "ωB97M-V single point of a molecule in our DFT code, with a search for lower electronic states (4 atoms): 77 s on 16 vCPUs (Intel Xeon).", "HSE06-D3(BJ) single point in our DFT code, with a search for lower electronic states (116 atoms): 559 s on 16 vCPUs (Intel Xeon).", "ωB97M-V single point in our DFT code, with a search for lower electronic states (116 atoms): 2,511 s on 16 vCPUs (Intel Xeon).", "HSE06-D3(BJ) single point of a molecule in our DFT code, with a search for lower electronic states, 2 runs (5 atoms): 11 s each on one H200.", "ωB97M-V single point of a molecule in our DFT code, with a search for lower electronic states (5 atoms): 17 s on one H100.", "ωB97M-V single point of a molecule in our DFT code, with a search for lower electronic states (5 atoms): 17 s on one H200.", "r²SCAN+rVV10 single point of the bulk crystal in our DFT code, with a search for lower electronic states (4 atoms): 5 s on 16 vCPUs (AMD EPYC).", "rev-vdW-DF2 single point of the bulk crystal in our DFT code, with a search for lower electronic states (4 atoms): 4 s on 16 vCPUs (AMD EPYC).", "RPBE single point of the bulk crystal in our DFT code, with a search for lower electronic states (4 atoms): 5 s on 16 vCPUs (AMD EPYC).", "HSE06-D3(BJ) single point of the bulk crystal in our DFT code, with a search for lower electronic states (4 atoms): 13 s on one H200.", "ωB97M-V single point of the bulk crystal in our DFT code, with a search for lower electronic states (4 atoms): 16 s on one H200."]}